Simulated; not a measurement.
{"formula": "ScNi2Al5", "space_group": "Immm", "property": "plasma frequency and Fermi velocity", "method": {"name": "r²SCAN", "program": "The DFT code and BoltzTraP2 26.3.1", "known_error": "In our tests on 28 metals, its plasma frequencies missed the measured ones by 13% in the median and were mostly too high, most of all in the magnets Fe and FeSn, at 1.7 and 2.6 times the measured."}, "notes": ["BoltzTraP2 interpolated the bands from 268 irreducible k-points. The sums over the Fermi surface are at 300 K, without spin–orbit coupling. The plasma frequency is Drude's, unscreened. All electrons are taken to have one mean free path λ, which isn't calculated. Correlations that make electrons heavier are left out."], "caution": "The crystal's structure or ground state is in some doubt; see the notes after the results.", "structure": {"cell": {"a": 3.801, "b": 7.126, "c": 9.151}, "sites": [["Sc", "2a", 0, 0, 0], ["Ni", "4j", 0.5, 0, 0.2473], ["Al", "2d", 0.5, 0, 0.5], ["Al", "8l", 0, 0.189, 0.3428]], "relaxed_in": "r²SCAN", "starting_structure": "a calculated one from the Alexandria database"}, "values": {"plasma_frequency_eV": 4.98, "rms_fermi_velocity_1e5_m_per_s": 7.09, "resistivity_times_mean_free_path_1e-16_ohm_m2": 14.5, "lowest_plasma_frequency_eV": 4.88, "highest_plasma_frequency_eV": 5.15, "resistivity_times_mean_free_path_along_best_axis_1e-16_ohm_m2": 13.5, "resistivity_times_mean_free_path_along_worst_axis_1e-16_ohm_m2": 15.2}, "ground_state": {"method": "r²SCAN", "program": "dft", "energy_above_hull_meV_per_atom": 92, "magnetic_order": "none"}, "notes_on_the_results": {"notes": ["The plasma frequency is 5.15 eV along a, 4.89 along b and 4.88 along c, with a root mean square of 4.98. On their own k-mesh, these sums have 0.29 states per eV and atom at the Fermi level.", "The resistivity times λ is 13.5 × 10⁻¹⁶ Ω m² along a, 15.0 along c and 15.2 along b, with a harmonic mean of 14.5.", "The remaining notes are on the crystal's structure and ground state.", "Another structure of this formula, one from Alexandria in space group I4/mmm, lies 60 meV per atom below the crystal."]}, "run_times": {"this_property": ["r²SCAN single point with band energies (8 atoms, 360 k-points, bands at 106 k-points): 19 s on 4 vCPUs (Intel Xeon).", "r²SCAN single point with band energies, 2 runs (8 atoms, 360 k-points): 7 s (bands at 268 k-points) and 10 s (bands at 320 k-points) on 16 vCPUs (Intel Xeon).", "BoltzTraP2, band interpolation and Boltzmann transport, 2 runs (8 atoms, 5 bands): 8 s (268 irreducible k-points) and 15 s (106 irreducible k-points) on 4 vCPUs (AMD EPYC).", "Together these used 7.3 vCPU-minutes."]}}